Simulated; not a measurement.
{"formula": "Sr3NbV2O9", "space_group": "P2", "property": "refractive index and optical absorption", "method": {"name": "r²SCAN+U by independent particles, moved to HSE06's gap, without excitons, local fields, phonons or spin–orbit coupling", "program": "dft", "known_error": "We have no test on magnets, and in our tests on 54 other crystals with direct gaps over 1.2 eV, it missed the refractive index measured below the gap by 3% on average."}, "notes": ["In a magnet one shift for all transitions is crude, and those within an ion's own shell, which colour many such crystals, are missing.", "HSE06 can hold up moments and open a false gap in a compound that is really a metal, as many with one d electron or a mixed valence are.", "The onsets share the error of HSE06's gap. In our tests on seven magnetic oxides of Ti or V, HSE06's gap was 0.9 to 2.2 eV wider than the measured one.", "The remaining notes are on the crystal's structure and ground state.", "In our tests on oxides, the gap in r²SCAN with a U missed measured ones by 0.5 eV on average, and was about as often too wide as too narrow.", "r²SCAN+U can choose the wrong magnetic order, or give one to a crystal that really has none.", "With a U, an order of the d orbitals can distort a crystal far more than it really does."], "structure": {"cell": {"a": 6.806, "b": 5.552, "c": 9.617, "beta": 90.1}, "sites": [["Sr", "1a", 0, 0, 0], ["Sr", "1b", 0, 0.4843, 0.5], ["Sr", "2e", 0.3281, 0.4897, 0.1663], ["Sr", "2e", 0.3305, 0.9942, 0.6654], ["Nb", "1c", 0.5, 0.9928, 0], ["Nb", "1d", 0.5, 0.4908, 0.5], ["V", "2e", 0.1538, 0.497, 0.8311], ["V", "2e", 0.156, 0.9899, 0.3343], ["O", "1a", 0, 0.4844, 0], ["O", "1b", 0, 0.9839, 0.5], ["O", "2e", 0.0045, 0.2366, 0.752], ["O", "2e", 0.0079, 0.73, 0.7531], ["O", "2e", 0.3297, 0.9933, 0.1663], ["O", "2e", 0.331, 0.2432, 0.417], ["O", "2e", 0.3314, 0.4924, 0.667], ["O", "2e", 0.3315, 0.7457, 0.9164], ["O", "2e", 0.3327, 0.7433, 0.4136], ["O", "2e", 0.3348, 0.2522, 0.9146]], "relaxed_in": "r²SCAN+U (U = 1 eV on V)", "starting_structure": "a calculated one from the Alexandria database"}, "values": {"refractive_index_at_long_wavelengths": 2.58, "electronic_permittivity": 6.67, "refractive_index_at_589_nm": 1.4, "refractive_index_at_589_nm_by_polarisation": {"along b": 1.11, "at 45° from a": 1.22, "at 45° from c": 1.9}, "birefringence_at_long_wavelengths": 0.118, "birefringence_at_589_nm": 0.798, "abbe_number": null, "onset_of_direct_absorption_at_1_per_μm_eV": 1.76, "onset_above_band_gap_eV": 0.05, "onset_of_direct_absorption_at_10_per_μm_eV": 1.81, "direct_absorption_at_589_nm_per_μm": 42, "efficiency_of_an_ideal_solar_cell_0.5_μm_thick_by_direct_absorption_percent": 27.1}, "ground_state": {"method": "r²SCAN+U", "program": "dft", "energy_above_hull_meV_per_atom": 0, "magnetic_order": "antiferromagnetic"}, "notes_on_the_results": {"notes": ["Every transition is moved up by 0.85 eV, which makes the least direct gap 1.73 eV, as in HSE06. That is also its band gap, to within 0.02 eV.", "The transition across r²SCAN+U's least direct gap is forbidden or nearly so: its Kane energy 2|p|²/m is under 0.01 eV. No transition at that point up to 3.0 eV higher has a mean Kane energy of 1 eV. But absorption is strong just above that gap, so the transition across the least direct gap doesn't describe the edge.", "The polarisations' onsets lie close together: their spread, from where one reaches 1 per μm to where all do, is 0.06 eV.", "Up to 9 eV, the mean ε₂, smoothed, has peaks of 12 at 1.9 eV, 3.0 at 3.0 eV, 2.5 at 3.6 eV and 6.4 at 6.3 eV.", "Light of 589 nm lies above the direct gap, so the index there is the real part of a complex one, which we haven't tested and which can change fast with the wavelength. The mean index doesn't rise from 656 nm to 486, where it is 3.96 and 1.89, so it has no Abbe number.", "The mean indices, the absorption, its onsets and the efficiency are from n and k averaged over the three principal polarisations, whose permittivities are the eigenvalues of the complex tensor. The electronic permittivity is the mean of those eigenvalues in the static limit, and so needn't be the mean index squared. At 589 nm the three polarisations have indices of 1.11, 1.26 and 1.85, and coefficients 4πk/λ of 65, 39 and 21 per μm. The principal polarisations aren't all linear here, so their indices differ from those of linear ones, which give the birefringence. Where the polarisations differ much, a real film or powder can be far from their mean, depending on its grains' size and orientation. For the first polarisation, ε₁ is negative, and a flat face would reflect 67% of the light, so the coefficient says how fast light dies away inside the crystal, and not how much of a beam is absorbed. Strong transitions at lower photon energies push at least one polarisation's ε₁ near or below zero there. Local fields and those transitions' lifetimes would move and weaken that resonance, so the values at this wavelength are only rough.", "Sunlight (AM1.5G) offers 22.0 mA/cm² above the band gap of 1.72 eV, of which a film 500 nm thick on a mirror, with no reflection at its front, absorbs 20.8. With only the radiative loss of a perfect absorber with that gap, a film's efficiency would be 27.1%.", "The remaining notes are on the crystal's structure and ground state.", "The crystal's relaxation began in space group P-3m1 with 15 atoms in the primitive cell, and didn't keep that symmetry.", "Against the structure on which the magnetic orders were first compared, the lowest one's relaxation shifts atoms by up to 0.06 Å."]}, "run_times": {"this_property": ["HSE06 single point with band energies (60 atoms, 12 k-points, bands at 6 k-points, spin-polarised): 8.6 min on 32 vCPUs (Intel Xeon).", "r²SCAN+U single point with independent-particle optics, 2 runs (60 atoms, 72 k-points, spin-polarised): 6.6 min (1 k-point for the optics, 194 empty bands) and 2.8 h (283 empty bands) on 16 vCPUs (AMD EPYC).", "Together these used 51 vCPU-hours."]}}